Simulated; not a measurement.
{"formula": "Ag5(PO4)Se", "space_group": "P4/nmm", "property": "surface energy and band edges", "of": {"face": "(1 0 1)", "termination": "2 O, with O at 0.30 Å beneath it as cut"}, "method": {"name": "r²SCAN on a slab, with HSE06 for the band edges that are marked so", "program": "dft", "known_error": "In our tests on ten faces, ionisation energies were on average 0.4 eV off in HSE06 and 0.8 in r²SCAN, and up to 1.1 and 1.7 too low (MgO), and seven faces' affinities 0.3 and 0.4 eV off on average, and up to 0.9 and 1.2; the surface energy is untested."}, "notes": ["The cut breaks 8.7 Ag–O (2.36 to 2.44 Å) and 5.8 Ag–Se (3.06 Å) bonds per nm², besides 2.9 Ag–Ag (2.91 Å) contacts, for the two new faces together.", "The slab is bare and stoichiometric. A learned potential (PET-OMat) chose its cut and starting positions, from which r²SCAN relaxed it, with its middle held. A reconstruction may have been missed.", "The remaining notes are on the crystal's structure and ground state.", "r²SCAN puts Cu's and Ag's filled d levels too high, so such a compound's gap is typically 0.8 to 1.5 eV too narrow, and can close."], "values": {"surface_energy_J_per_m2": 0.36, "ionisation_energy_eV": 5.64, "electron_affinity_eV": 5.02, "ionisation_energy_hse06_eV": 6.11, "electron_affinity_hse06_eV": 4.76, "gap_at_face_eV": 0.62, "tensile_surface_stress_averaged_over_directions_N_per_m": 0.4, "outer_atoms_move_out_from_slab_middle_A": {"O": -0.06}}, "structure": {"origin_choice": 2, "cell": {"a": 6.872, "c": 7.29}, "sites": [["Ag", "2c", 0.25, 0.25, 0.0308], ["Ag", "8j", 0.032, 0.032, 0.3053], ["P", "2a", 0.75, 0.25, 0], ["O", "8i", 0.25, 0.5656, 0.8775], ["Se", "2c", 0.25, 0.25, 0.5082]], "relaxed_in": "r²SCAN", "starting_structure": "a calculated one from the Materials Project", "slab": {"atoms": 88, "thickness_A": 20.0, "surface_cell": {"a": 6.87, "b": 10.02, "gamma": 90.0}}}, "ground_state": {"method": "r²SCAN", "program": "dft", "energy_above_hull_meV_per_atom": 0, "magnetic_order": "none"}, "run_times": {"this_property": ["The learned potential PET-OMat, first guess at the structure, which DFT may not use (22 atoms): 12 s on 4 vCPUs (AMD EPYC).", "The learned potential PET-OMat, screening and relaxations of candidate slabs, 3 runs (at most 128 atoms): from 1.7 min (1 face) to 19 min (13 faces) on 16 vCPUs, summing to 24 min.", "r²SCAN relaxation in a fixed cell, 6 runs (cell with vacuum): from 20 s (44 atoms, 16 k-points, 4 steps) to 79 s (66 atoms, 12 k-points, 5 steps) on 16 vCPUs (AMD EPYC), summing to 5.3 min.", "r²SCAN single point, 8 runs (cell with vacuum): from 10 s (44 atoms, 9 k-points) to 55 s (88 atoms, 15 k-points) on 16 vCPUs (AMD EPYC), summing to 4.2 min.", "r²SCAN single point, 4 runs: from 20 s (22 atoms, 100 k-points) to 36 s (22 atoms, 105 k-points) on 4 vCPUs (AMD EPYC), summing to 1.7 min.", "r²SCAN single point with band energies, 3 runs (cell with vacuum): from 36 s (66 atoms, 25 k-points, bands at 10 k-points) to 94 s (88 atoms, 15 k-points, bands at 14 k-points) on 16 vCPUs (AMD EPYC), summing to 3.2 min.", "r²SCAN single point with band energies (22 atoms, 54 k-points, bands at 1 k-point): 19 s on 4 vCPUs (AMD EPYC).", "HSE06 single point with band energies (22 atoms, 54 k-points, bands at 1 k-point): 59 s on 16 vCPUs (AMD EPYC).", "HSE06 single point, 3 runs (cell with vacuum): from 97 s (44 atoms, 9 k-points) to 4.8 min (66 atoms, 6 k-points) on 16 vCPUs (AMD EPYC), summing to 8.0 min.", "Together these used 12 vCPU-hours.", "These runs were for 3 cuts of its faces together."]}}